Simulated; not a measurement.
{"formula": "PtSO4", "space_group": "Cc", "property": "orbital make-up of the electronic states", "method": {"name": "r²SCAN+rVV10, with Löwdin's projections of the states", "program": "our DFT code", "known_error": "In our tests on 61 crystals, our DFT code and VASP agreed within 0.05 eV on a centre and 1 point on a share nine times in ten, but another choice of orbitals often changes a share by 10 to 60% of itself, and typically moves a centre by 0.1 eV, or by 0.3 for an early metal's d and 0.7 for a metal's p."}, "notes": ["Our DFT code projects the states on free atoms' orbitals, made orthogonal by Löwdin's method, and our own script averages over energy, so counts and shares are approximate.", "A shell's centre is the mean energy of the middle 80% of its filled states, over all its element's atoms, and its marks are the means around their 10% and 90% points. Its count includes its share of the bonds, so a formally empty shell has one too.", "What a shell has below the lowest energy that is counted, as in the 2s bands of N, O and F, is left out, so its count can be short.", "Energies are from the valence-band top, and states are counted down to −12 eV. A shell may have gaps between its marks, so its centre is a mean and needn't be a level. Weight in a distant band can pull a mark far out, and the centre too.", "The shares of the highest filled and the lowest empty state are means over any states that are degenerate with them. Those within 0.3 eV can differ, since a flatter band nearby can outweigh that state.", "The rest of the states lies in shells that aren't named, such as most elements' outer s, or in no orbital, as between the atoms. Most metals' empty p shells aren't projected on, so their neighbours' counts and shares take in part of that weight.", "These states are calculated without spin–orbit coupling, which would split Pt 5d.", "The remaining notes are on the crystal's structure and ground state.", "In our tests on compounds of Rh, Ir, Pd, Pt or Au with oxygen or a halogen, the gap in r²SCAN+rVV10 was typically 30 to 50% narrower than HSE06's, which may itself be too wide.", "With spin–orbit coupling a gap in r²SCAN+rVV10 is usually too narrow, so it needn't be nearer the real one than the gap without."], "caution": "The crystal's structure or ground state is in some doubt; see the notes after the results.", "values": {"filled_shells": {"Pt 5d": {"electrons_per_atom": 8.4, "centre_eV": -1.25, "lower_mark_eV": -6.3, "upper_mark_eV": -0.2}, "S 3p": {"electrons_per_atom": 1.2, "centre_eV": -8.13, "lower_mark_eV": -9.4, "upper_mark_eV": -3.9}, "O 2p": {"electrons_per_atom": 4.8, "centre_eV": -5.05, "lower_mark_eV": -9.3, "upper_mark_eV": -2.0}}, "shares_within_0.3_eV_of_the_valence_band_top_percent": {"Pt 5d": 71, "O 2p": 20, "the rest": 9}, "shares_within_0.3_eV_of_the_conduction_band_bottom_percent": {"Pt 5d": 61, "O 2p": 17, "S 3p": 6, "the rest": 15}, "shares_of_the_highest_filled_state_percent": {"Pt 5d": 70, "O 2p": 20, "the rest": 10}, "shares_of_the_lowest_empty_state_percent": {"Pt 5d": 63, "O 2p": 14, "S 3p": 6, "the rest": 16}}, "structure": {"cell": {"a": 8.634, "b": 8.635, "c": 9.067, "beta": 103.35}, "sites": [["Pt", "4a", 0, 0.0577, 0], ["Pt", "4a", 0.0404, 0.4396, 0.6744], ["S", "4a", 0.2702, 0.1902, 0.5872], ["S", "4a", 0.2702, 0.3099, 0.0872], ["O", "4a", 0.119, 0.2548, 0.9877], ["O", "4a", 0.1663, 0.2422, 0.6871], ["O", "4a", 0.1924, 0.0658, 0.4821], ["O", "4a", 0.2409, 0.4381, 0.1863], ["O", "4a", 0.3008, 0.3175, 0.4879], ["O", "4a", 0.3495, 0.1861, 0.1915], ["O", "4a", 0.3702, 0.362, 0.9834], ["O", "4a", 0.4191, 0.1351, 0.6914]], "relaxed_in": "r²SCAN+rVV10", "starting_structure": "a calculated one from the Open Quantum Materials Database"}, "ground_state": {"method": "r²SCAN+rVV10", "program": "our DFT code", "energy_above_hull_meV_per_atom": 45, "magnetic_order": "none"}, "notes_on_the_results": {"notes": ["The remaining notes are on the crystal's structure and ground state.", "The crystal lies 45 meV per atom above another structure of this formula, one from OQMD in space group P4_2/m."]}, "run_times": {"this_property": ["Our DFT code, r²SCAN+rVV10 single point with density of states (24 atoms, 48 k-points, 567-point k-mesh for the density of states): 1.8 min on 16 vCPUs (Intel Xeon)."]}}